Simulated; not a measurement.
{"formula": "IrZn3", "space_group": "Pmmn", "property": "optical response and colour of a metal", "method": {"name": "r²SCAN", "program": "dft", "known_error": "In our tests on 21 metals, its reflectance near 633 nm missed the measured one by 4 percentage points in the median, but by 19 to 28 in copper, TiN and AuAl₂, and in an earlier test by 38 in VN."}, "notes": ["The spectrum is that of independent particles, without local fields or spin–orbit coupling. The free electrons' damping isn't calculated, but taken as 0.1 eV. The transitions between bands are smeared by 0.1 eV, and their lifetimes, which would smooth peaks and dips, are left out.", "A reflectance is a flat surface's at normal incidence, and the colour is that of its mirror reflection in daylight. They and ε are means over polarisations. The film is free-standing and has that mean ε, and the sunlight is AM1.5G. The sphere is far smaller than the wavelength, and a value for a range is a mean over photon energy.", "The lowest plasmon is taken as the first energy at which ε₁ rises through zero with an ε₂ under 2, or under 5 if that zero is sharp. The strongest peak of energy loss can lie far higher. Over 8 eV ε₁ often grazes zero, so the plasmon can be many eV wide, and another zero could have counted. Its energy hasn't been tested against measurement."], "values": {"unscreened_plasma_energy_of_free_electrons_eV": 5.22, "least_unscreened_plasma_energy_over_polarisations_eV": 4.33, "polarisation_of_plasmon_and_onset": "along a", "lowest_plasmon_eV": 16.78, "interband_onset_eV": null, "reflectance_percent": {"450 nm": 53, "550 nm": 58, "633 nm": 58, "650 nm": 57}, "permittivity_at_633_nm": {"ε1": -0.37, "ε2": 24}, "interband_ε2": {"0.5 eV": 28, "0.75 eV": 41, "1 eV": 34, "1.25 eV": 30, "1.5 eV": 21, "2 eV": 23, "3 eV": 12, "5 eV": 9.1}, "plasmonic_quality_−ε1/ε2_at_633_nm": 0.02, "colour_CIELAB": {"L*": 80, "a*": 0, "b*": 5, "C*": 5}, "sunlight_absorbed_by_an_opaque_piece_percent": 40, "daylight_through_a_10_nm_film_percent": 23, "width_of_hyperbolic_range_eV": 0.0, "absorption_of_a_small_sphere_in_water_um2_per_um3": {"400 to 700 nm": 16, "700 to 1350 nm": 5.2}, "mean_interband_ε2_from_800_to_2500_nm": 32}, "structure": {"origin_choice": 2, "cell": {"a": 4.285, "b": 5.287, "c": 4.827}, "sites": [["Ir", "2a", 0.25, 0.25, 0.1723], ["Zn", "2b", 0.25, 0.75, 0.138], ["Zn", "4e", 0.25, 0.0061, 0.6605]], "relaxed_in": "r²SCAN", "starting_structure": "a calculated one from the Open Quantum Materials Database"}, "ground_state": {"method": "r²SCAN", "program": "dft", "energy_above_hull_meV_per_atom": 9, "magnetic_order": "none"}, "notes_on_the_results": {"notes": ["The free electrons' plasma energy is 5.22 eV (6.3 along a, 4.3 along b and 4.8 along c). The plasmon is given for light polarised along a, where the crystal conducts best. That polarisation's ε₁ first rises through zero at 3.74 eV, but with an ε₂ of 7.4 that is too damped to count as a plasmon. The lowest zero that is sharp, or has little loss, is the plasmon at 16.78 eV.", "Up to 8 eV, the mean ε₂ of the transitions between bands has a local peak of 40 at 0.8 eV. For light polarised along a, the ε₂ of the transitions between bands is already over 1 at 0.3 eV, the lowest energy that is looked at, so no onset is given. A clear window, in which it stays under 1 just above the plasmon, is looked for only where the plasmon lies under 5 eV.", "At 633 nm, by axis, ε is −8.4 + 18i along a, 2.1 + 31i along b and 5.1 + 22i along c. Depending on the polarisation, it reflects 63% along a, 60% along b and 52% along c, a contrast of 11 points.", "The absorption of a small sphere of it in water has no strong, clear peak between 0.5 and 5 eV, but rises to 55 μm² per μm³ by 5 eV. The sphere's plasmon needs ε₁ near −3.5 and a small ε₂.", "From 0.89 eV to 2.76 eV, ε₁ is negative for one polarisation and positive for another, and that is the widest of several such stretches. But to count as hyperbolic it has to be larger in size than ε₂ in both, and no such range is 0.05 eV wide. Within that stretch it comes nearest at 1.80 eV, where ε is −9.2 + 21i along a, 5.7 + 26i along b and 7.2 + 19i along c."]}, "run_times": {"this_property": ["r²SCAN single point with independent-particle optics (8 atoms, 560 k-points, 280-point k-mesh for the optics, 101 bands, k·p interpolation between the k-points): 80 s on 4 vCPUs (AMD EPYC)."]}}